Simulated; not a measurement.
{"formula": "W3MoSe4S4", "space_group": "P-6m2", "property": "orbital make-up of the electronic states", "method": {"name": "r²SCAN+rVV10, with Löwdin's projections of the states", "program": "our DFT code", "known_error": "In our tests on 61 crystals, our DFT code and VASP agreed within 0.05 eV on a centre and 1 point on a share nine times in ten, but another choice of orbitals often changes a share by 10 to 60% of itself, and typically moves a centre by 0.1 eV, or by 0.3 for an early metal's d and 0.7 for a metal's p."}, "notes": ["Our DFT code projects the states on free atoms' orbitals, made orthogonal by Löwdin's method, and our own script averages over energy, so counts and shares are approximate.", "A shell's centre is the mean energy of the middle 80% of its filled states, over all its element's atoms, and its marks are the means around their 10% and 90% points. Its count includes its share of the bonds, so a formally empty shell has one too.", "Energies are from the valence-band top, and states are counted down to −17 eV. A shell may have gaps between its marks, so its centre is a mean and needn't be a level. Weight in a distant band can pull a mark far out, and the centre too.", "The shares of the highest filled and the lowest empty state are means over any states that are degenerate with them. Those within 0.3 eV can differ, since a flatter band nearby can outweigh that state.", "The rest of the states lies in shells that aren't named, such as most elements' outer s, or in no orbital, as between the atoms. Most metals' empty p shells aren't projected on, so their neighbours' counts and shares take in part of that weight.", "These states are calculated without spin–orbit coupling, which would split Se 4p and W 5d.", "The remaining notes are on the crystal's structure and ground state.", "With spin–orbit coupling a gap in r²SCAN+rVV10 is usually too narrow, so it needn't be nearer the real one than the gap without."], "caution": "The crystal's structure or ground state is in some doubt; see the notes after the results.", "structure": {"cell": {"a": 3.232, "c": 25.639}, "sites": [["W", "1a", 0, 0, 0], ["W", "2h", "1/3", "2/3", 0.2501], ["Mo", "1b", 0, 0, 0.5], ["Se", "2h", "1/3", "2/3", 0.0659], ["Se", "2h", "1/3", "2/3", 0.4344], ["S", "2g", 0, 0, 0.19], ["S", "2g", 0, 0, 0.3103]], "relaxed_in": "r²SCAN+rVV10", "starting_structure": "a calculated one from the Alexandria database"}, "values": {"filled_shells": {"W 5d": {"electrons_per_atom": 4.9, "centre_eV": -3.71, "lower_mark_eV": null, "upper_mark_eV": -1.1}, "Mo 4d": {"electrons_per_atom": 5.3, "centre_eV": -2.97, "lower_mark_eV": -7.7, "upper_mark_eV": -0.8}, "Se 4p": {"electrons_per_atom": 4.2, "centre_eV": -3.55, "lower_mark_eV": -6.0, "upper_mark_eV": -1.3}, "S 3p": {"electrons_per_atom": 4.3, "centre_eV": -4.34, "lower_mark_eV": -6.8, "upper_mark_eV": -2.2}}, "shares_within_0.3_eV_of_the_valence_band_top_percent": {"W 5d": 62, "Se 4p": 16, "S 3p": 11, "Mo 4d": 5, "the rest": 6}, "shares_within_0.3_eV_of_the_conduction_band_bottom_percent": {"W 5d": 65, "S 3p": 11, "Mo 4d": 8, "Se 4p": 6, "the rest": 9}, "shares_of_the_highest_filled_state_percent": {"W 5d": 54, "S 3p": 17, "Se 4p": 13, "Mo 4d": 9, "the rest": 8}, "shares_of_the_lowest_empty_state_percent": {"W 5d": 82, "S 3p": 6, "the rest": 12}}, "ground_state": {"method": "r²SCAN+rVV10", "program": "our DFT code", "energy_above_hull_meV_per_atom": 14, "magnetic_order": "none"}, "notes_on_the_results": {"notes": ["Part of W 5d lies far down, among the s bands, which pull its lower mark down to −9.2 eV, so that isn't given as a value.", "The remaining notes are on the crystal's structure and ground state.", "The crystal's relaxation began in space group P3m1 with 12 atoms in the primitive cell, and ended within 0.03 Å of the higher symmetry of space group P-6m2.", "At its size, the gap in r²SCAN+rVV10 is typically 20 to 40% too narrow, by our tests, and can be under half the real one."]}, "run_times": {"this_property": ["Our DFT code, r²SCAN+rVV10 single point with density of states (12 atoms, 363 k-points, 1,200-point k-mesh for the density of states): 30 s on 16 vCPUs (AMD EPYC)."]}}